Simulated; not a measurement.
{"formula": "La2Ru2Ge2C", "space_group": "C2/m", "property": "optical response and colour of a metal", "method": {"name": "r²SCAN", "program": "dft", "known_error": "In our tests on 21 metals, its reflectance near 633 nm missed the measured one by 4 percentage points in the median, but by 19 to 28 in copper, TiN and AuAl₂, and in an earlier test by 38 in VN."}, "notes": ["The spectrum is that of independent particles, without local fields or spin–orbit coupling. The free electrons' damping isn't calculated, but taken as 0.1 eV. The transitions between bands are smeared by 0.1 eV, and their lifetimes, which would smooth peaks and dips, are left out.", "A reflectance is a flat surface's at normal incidence, and the colour is that of its mirror reflection in daylight. They and ε are means over polarisations. The film is free-standing and has that mean ε, and the sunlight is AM1.5G. The sphere is far smaller than the wavelength, and a value for a range is a mean over photon energy. The dip is the lowest clear local minimum from 390 to 750 nm, and its place is only rough.", "r²SCAN misplaces the f levels of La, so the transitions from or to them are unreliable.", "The lowest plasmon is taken as the first energy at which ε₁ rises through zero with an ε₂ under 2, or under 5 if that zero is sharp. The strongest peak of energy loss can lie far higher. Over 8 eV ε₁ often grazes zero, so the plasmon can be many eV wide, and another zero could have counted. Its energy hasn't been tested against measurement."], "values": {"unscreened_plasma_energy_of_free_electrons_eV": 2.76, "least_unscreened_plasma_energy_over_polarisations_eV": 2.02, "polarisation_of_plasmon_and_onset": "in the direction in which the crystal conducts best", "lowest_plasmon_eV": 14.55, "interband_onset_eV": null, "reflectance_percent": {"450 nm": 42, "550 nm": 46, "633 nm": 44, "650 nm": 44}, "permittivity_at_633_nm": {"ε1": 6.8, "ε2": 15}, "dip_in_reflectance": {"wavelength_nm": 460, "reflectance_percent": 42}, "interband_ε2": {"0.5 eV": 43, "0.75 eV": 29, "1 eV": 20, "1.25 eV": 19, "1.5 eV": 19, "2 eV": 15, "3 eV": 14, "5 eV": 8.3}, "colour_CIELAB": {"L*": 73, "a*": -1, "b*": 3, "C*": 3}, "sunlight_absorbed_by_an_opaque_piece_percent": 52, "daylight_through_a_10_nm_film_percent": 29, "width_of_hyperbolic_range_eV": 0.0, "absorption_of_a_small_sphere_in_water_um2_per_um3": {"400 to 700 nm": 13, "700 to 1350 nm": 6.2}, "mean_interband_ε2_from_800_to_2500_nm": 24}, "structure": {"cell": {"a": 11.41, "b": 4.207, "c": 7.26, "beta": 127.35}, "sites": [["La", "4i", 0.4427, 0, 0.7015], ["Ru", "4i", 0.1907, 0, 0.0808], ["Ge", "4i", 0.1777, 0, 0.7275], ["C", "2a", 0, 0, 0]], "relaxed_in": "r²SCAN", "starting_structure": "a calculated one, made by putting other elements into a structure from the Materials Project or the Crystallography Open Database and relaxing it with the learned potential PET-OMat"}, "ground_state": {"method": "r²SCAN", "program": "dft", "energy_above_hull_meV_per_atom": 0, "magnetic_order": "none"}, "notes_on_the_results": {"notes": ["The free electrons' plasma energy is 2.76 eV (3.4 along b, 2.7 at 49° from a and 2.0 at 12° from c). The plasmon is given for light polarised in the direction in which the crystal conducts best. That polarisation's ε₁ first rises through zero at 0.93 eV, but with an ε₂ of 17 that is too damped to count as a plasmon. The lowest zero that is sharp, or has little loss, is the plasmon at 14.55 eV.", "For light polarised in the direction in which the crystal conducts best, the ε₂ of the transitions between bands is already over 1 at 0.3 eV, the lowest energy that is looked at, so no onset is given. A clear window, in which it stays under 1 just above the plasmon, is looked for only where the plasmon lies under 5 eV.", "At 633 nm, by axis, ε is 4.7 + 16i along b, 6.6 + 14i at 6° from c and 9.0 + 16i nearly perpendicular to the bc plane. Depending on the polarisation, the reflectance runs from 37 to 49%, a contrast of 12 points.", "The absorption of a small sphere of it in water has no strong, clear peak between 0.5 and 5 eV, but rises to 49 μm² per μm³ by 5 eV. The sphere's plasmon needs ε₁ near −3.5 and a small ε₂.", "From 3.11 eV to 4.71 eV, ε₁ is negative for one polarisation and positive for another, and that is the widest of several such stretches. But to count as hyperbolic it has to be larger in size than ε₂ in both, and no such range is 0.05 eV wide. Within that stretch it comes nearest at 3.92 eV, where ε is −2.4 + 10i at 18° from a and 1.7 + 7.1i along b."]}, "run_times": {"this_property": ["r²SCAN single point with independent-particle optics (7 atoms, 450 k-points, 119 bands, k·p interpolation between the k-points): 2.1 min on 4 vCPUs (AMD EPYC)."]}}